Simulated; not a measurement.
{"formula": "Rb3HfF7", "space_group": "Cm", "property": "Bader charges", "method": {"name": "r²SCAN, with Bader's analysis of the density", "program": "our DFT code", "known_error": "In our tests on over 100 crystals, our DFT code's and VASP's mean charges of an element differed by 0.01 e in the median, and by about 0.3 e at most, in perchlorates, where our DFT code's match a calculation with all the electrons."}, "notes": ["A Bader charge is not an oxidation state: in a salt it's usually smaller, and in an alloy it also counts how the atoms share the space.", "Our own script averages the atoms' charges, and gives any maximum of the density on a bond between two like atoms of a non-metal or metalloid to those atoms.", "The values leave out spin–orbit coupling.", "The remaining notes are on the crystal's structure and ground state.", "The gap of a halide in r²SCAN is typically 25 to 35% too narrow, by our tests."], "caution": "The crystal's structure or ground state is in some doubt; see the notes after the results.", "values": {"mean_charges_e": {"Rb": 0.92, "Hf": 2.91, "F": -0.81}, "mean_basin_volumes_Å3": {"Rb": 26.3, "Hf": 9.7, "F": 16.4}}, "structure": {"cell": {"a": 8.795, "b": 8.435, "c": 7.11, "beta": 124.29}, "sites": [["Rb", "2a", 0, 0, 0], ["Rb", "4b", 0.0042, 0.2634, 0.5058], ["Hf", "2a", 0.4551, 0, 0.9722], ["F", "2a", 0.1681, 0, 0.765], ["F", "2a", 0.3711, 0, 0.1909], ["F", "2a", 0.6318, 0, 0.868], ["F", "4b", 0.1324, 0.3361, 0.212], ["F", "4b", 0.3797, 0.2057, 0.7822]], "relaxed_in": "r²SCAN", "starting_structure": "a calculated one from the Alexandria database"}, "ground_state": {"method": "r²SCAN", "program": "our DFT code", "energy_above_hull_meV_per_atom": 0, "magnetic_order": "none"}, "notes_on_the_results": {"notes": ["The basins leave out 7% of the cell, where the density is under 0.001 electrons per bohr³.", "The remaining notes are on the crystal's structure and ground state.", "Learned potentials relaxed some other structures of this formula and put them higher, and DFT didn't calculate them, so one may still be lower."]}, "run_times": {"this_property": ["Our DFT code, r²SCAN single point with Bader charges (11 atoms, 175 k-points): 32 s on 4 vCPUs (Intel Xeon)."]}}